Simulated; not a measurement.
{"formula": "Zr2PbC", "space_group": "P6_3/mmc", "property": "optical response and colour of a metal", "method": {"name": "r²SCAN", "program": "dft", "known_error": "In our tests on 21 metals, its reflectance near 633 nm missed the measured one by 4 percentage points in the median, but by 19 to 28 in copper, TiN and AuAl₂, and in an earlier test by 38 in VN."}, "notes": ["The spectrum is that of independent particles, without local fields or spin–orbit coupling. The free electrons' damping isn't calculated, but taken as 0.1 eV. The transitions between bands are smeared by 0.1 eV, and their lifetimes, which would smooth peaks and dips, are left out.", "A reflectance is a flat surface's at normal incidence, and the colour is that of its mirror reflection in daylight. They and ε are means over polarisations. The film is free-standing and has that mean ε, and the sunlight is AM1.5G. The sphere is far smaller than the wavelength, and a value for a range is a mean over photon energy. The dip is the lowest clear local minimum from 390 to 750 nm, and its place is only rough.", "The lowest plasmon is taken as the first energy at which ε₁ rises through zero with an ε₂ under 2, or under 5 if that zero is sharp. The strongest peak of energy loss can lie far higher. Over 8 eV ε₁ often grazes zero, so the plasmon can be many eV wide, and another zero could have counted. Its energy hasn't been tested against measurement."], "values": {"unscreened_plasma_energy_of_free_electrons_eV": 4.94, "least_unscreened_plasma_energy_over_polarisations_eV": 2.97, "polarisation_of_plasmon_and_onset": "across c", "lowest_plasmon_eV": 15.76, "interband_onset_eV": null, "reflectance_percent": {"450 nm": 47, "550 nm": 52, "633 nm": 49, "650 nm": 49}, "permittivity_at_633_nm": {"ε1": 5.3, "ε2": 17}, "dip_in_reflectance": {"wavelength_nm": 700, "reflectance_percent": 48}, "interband_ε2": {"0.5 eV": 35, "0.75 eV": 32, "1 eV": 23, "1.25 eV": 17, "1.5 eV": 16, "2 eV": 17, "3 eV": 14, "5 eV": 9.9}, "colour_CIELAB": {"L*": 77, "a*": -3, "b*": 3, "C*": 4}, "sunlight_absorbed_by_an_opaque_piece_percent": 45, "daylight_through_a_10_nm_film_percent": 24, "width_of_hyperbolic_range_eV": 0.0, "absorption_of_a_small_sphere_in_water_um2_per_um3": {"400 to 700 nm": 14, "700 to 1350 nm": 6.5}, "mean_interband_ε2_from_800_to_2500_nm": 24}, "structure": {"cell": {"a": 3.407, "c": 14.862}, "sites": [["Zr", "4f", "1/3", "2/3", 0.5821], ["Pb", "2c", "1/3", "2/3", 0.25], ["C", "2a", 0, 0, 0]], "relaxed_in": "r²SCAN", "starting_structure": "a calculated one from the Materials Project"}, "ground_state": {"method": "r²SCAN", "program": "dft", "energy_above_hull_meV_per_atom": 0, "magnetic_order": "none"}, "notes_on_the_results": {"notes": ["The free electrons' plasma energy is 4.94 eV (5.7 across c and 3.0 along c). The plasmon is given for light polarised across c, where the crystal conducts best. That polarisation's ε₁ first rises through zero at 1.73 eV, but with an ε₂ of 18 that is too damped to count as a plasmon. The lowest zero that is sharp, or has little loss, is the plasmon at 15.76 eV.", "Up to 8 eV, the mean ε₂ of the transitions between bands has a local peak of 19 at 2.2 eV. For light polarised across c, the ε₂ of the transitions between bands is already over 1 at 0.3 eV, the lowest energy that is looked at, so no onset is given. A clear window, in which it stays under 1 just above the plasmon, is looked for only where the plasmon lies under 5 eV.", "At 633 nm, depending on the polarisation, it reflects 52% across c and 43% along c, a contrast of 10 points by the unrounded values.", "The absorption of a small sphere of it in water has no strong, clear peak between 0.5 and 5 eV, but rises to 53 μm² per μm³ by 5 eV. The sphere's plasmon needs ε₁ near −3.5 and a small ε₂.", "From 2.14 eV to 3.31 eV, ε₁ is negative for one polarisation and positive for another, and that is the widest of several such stretches. But to count as hyperbolic it has to be larger in size than ε₂ in both, and no such range is 0.05 eV wide. Within that stretch it comes nearest at 3.08 eV, where ε is −1.8 + 13i across c and 2.9 + 14i along c."]}, "run_times": {"this_property": ["r²SCAN single point with independent-particle optics (8 atoms, 507 k-points, 64 empty bands): 9.7 min on 4 vCPUs (AMD EPYC)."]}}